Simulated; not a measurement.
{"formula": "Ba3SrCa2S6", "space_group": "C2/m", "property": "infrared spectrum", "method": {"name": "r²SCAN+rVV10, from the harmonic vibrations at Γ and the Born charges, with the response to a field in r²SCAN", "program": "dft", "known_error": "In our tests of r²SCAN on 200 measured infrared and Raman lines of 41 crystals, half of the frequencies were within 1.6% and nine in ten within 7%, soft ones worst, but no intensity was compared with a measurement."}, "notes": ["By symmetry, the optical modes are 7Ag + 8Bg, seen in Raman spectra alone; and 7Au + 11Bu, seen in infrared spectra alone.", "Only a few kinds of bond are examined in naming a mode's motion, so it may also stretch others.", "The lines are at their harmonic, transverse frequencies. Stability away from Γ wasn't calculated. Intensities are areas, averaged over directions and for a mole of the formula as it's written. A relative one has the largest as 100, and is null where symmetry forbids the line. Brackets give the direction of the field that is absorbed. Only the main shares of the kinetic energy are given.", "The remaining notes are on the crystal's structure and ground state.", "The gap in r²SCAN+rVV10 is typically 20 to 30% too narrow, by our tests."], "caution": "Some of these results are doubtful; see the notes after them.", "values": {"infrared_active_lines": 18, "strongest_line_cm-1": 183, "its_intensity_km_per_mol": 1214, "total_intensity_km_per_mol": 4778, "highest_polar_longitudinal_frequency_cm-1": 299, "lines": [{"frequency_cm-1": 79, "symmetry": "Bu (⊥ b)", "relative_intensity": 0, "raman_active": false, "kinetic_energy": "Ba 94%"}, {"frequency_cm-1": 80, "symmetry": "Bg", "relative_intensity": null, "raman_active": true, "kinetic_energy": "Ba 95%"}, {"frequency_cm-1": 93, "symmetry": "Au (∥ b)", "relative_intensity": 0, "raman_active": false, "kinetic_energy": "Ba 69%, Sr 24%"}, {"frequency_cm-1": 94, "symmetry": "Bu (⊥ b)", "relative_intensity": 0, "raman_active": false, "kinetic_energy": "Ba 66%, Sr 26%"}, {"frequency_cm-1": 96, "symmetry": "Bg", "relative_intensity": null, "raman_active": true, "kinetic_energy": "Ba 90%"}, {"frequency_cm-1": 101, "symmetry": "Ag", "relative_intensity": null, "raman_active": true, "kinetic_energy": "Ba 90%"}, {"frequency_cm-1": 104, "symmetry": "Au (∥ b)", "relative_intensity": 2, "raman_active": false, "kinetic_energy": "Ba 58%, Ca 19%"}, {"frequency_cm-1": 104, "symmetry": "Bu (⊥ b)", "relative_intensity": 2, "raman_active": false, "kinetic_energy": "Ba 61%, Ca 17%"}, {"frequency_cm-1": 125, "symmetry": "Bu (⊥ b)", "relative_intensity": 0, "raman_active": false, "kinetic_energy": "Sr 74%"}, {"frequency_cm-1": 146, "symmetry": "Bu (⊥ b)", "relative_intensity": 10, "raman_active": false, "kinetic_energy": "Sr 45%, Ca 24%, S 21%"}, {"frequency_cm-1": 147, "symmetry": "Au (∥ b)", "relative_intensity": 11, "raman_active": false, "kinetic_energy": "Sr 47%, Ca 25%, S 18%"}, {"frequency_cm-1": 158, "symmetry": "Bg", "relative_intensity": null, "raman_active": true, "kinetic_energy": "Ca 90%"}, {"frequency_cm-1": 159, "symmetry": "Bu (⊥ b)", "relative_intensity": 74, "raman_active": false, "kinetic_energy": "S 62%, Ba 36%"}, {"frequency_cm-1": 172, "symmetry": "Bu (⊥ b)", "relative_intensity": 3, "raman_active": false, "kinetic_energy": "S 93%"}, {"frequency_cm-1": 174, "symmetry": "Bg", "relative_intensity": null, "raman_active": true, "kinetic_energy": "S 85%", "motion": "stretches Ca–S"}, {"frequency_cm-1": 175, "symmetry": "Ag", "relative_intensity": null, "raman_active": true, "kinetic_energy": "Ca 77%, S 18%", "motion": "stretches Ca–S"}, {"frequency_cm-1": 175, "symmetry": "Bg", "relative_intensity": null, "raman_active": true, "kinetic_energy": "Ca 77%, S 19%", "motion": "stretches Ca–S"}, {"frequency_cm-1": 176, "symmetry": "Ag", "relative_intensity": null, "raman_active": true, "kinetic_energy": "S 81%, Ca 19%", "motion": "stretches Ca–S"}, {"frequency_cm-1": 178, "symmetry": "Au (∥ b)", "relative_intensity": 20, "raman_active": false, "kinetic_energy": "S 84%", "motion": "stretches Ca–S"}, {"frequency_cm-1": 183, "symmetry": "Bu (⊥ b)", "relative_intensity": 100, "raman_active": false, "kinetic_energy": "S 52%, Ca 45%", "motion": "stretches Ca–S"}, {"frequency_cm-1": 187, "symmetry": "Au (∥ b)", "relative_intensity": 90, "raman_active": false, "kinetic_energy": "S 64%, Ca 32%", "motion": "stretches Ca–S"}, {"frequency_cm-1": 192, "symmetry": "Bg", "relative_intensity": null, "raman_active": true, "kinetic_energy": "S 87%", "motion": "stretches Ca–S"}, {"frequency_cm-1": 199, "symmetry": "Bg", "relative_intensity": null, "raman_active": true, "kinetic_energy": "S 95%", "motion": "stretches Ca–S"}, {"frequency_cm-1": 200, "symmetry": "Ag", "relative_intensity": null, "raman_active": true, "kinetic_energy": "S 96%"}, {"frequency_cm-1": 202, "symmetry": "Bg", "relative_intensity": null, "raman_active": true, "kinetic_energy": "S 94%", "motion": "stretches Sr–S"}, {"frequency_cm-1": 205, "symmetry": "Bu (⊥ b)", "relative_intensity": 1, "raman_active": false, "kinetic_energy": "S 63%, Ca 29%", "motion": "stretches Ca–S and Sr–S"}, {"frequency_cm-1": 216, "symmetry": "Au (∥ b)", "relative_intensity": 0, "raman_active": false, "kinetic_energy": "S 99%", "motion": "stretches Ca–S"}, {"frequency_cm-1": 216, "symmetry": "Bu (⊥ b)", "relative_intensity": 54, "raman_active": false, "kinetic_energy": "Ca 45%, S 41%", "motion": "stretches Sr–S and Ca–S"}, {"frequency_cm-1": 218, "symmetry": "Bu (⊥ b)", "relative_intensity": 18, "raman_active": false, "kinetic_energy": "S 88%", "motion": "stretches Sr–S"}, {"frequency_cm-1": 223, "symmetry": "Ag", "relative_intensity": null, "raman_active": true, "kinetic_energy": "S 99%"}, {"frequency_cm-1": 223, "symmetry": "Ag", "relative_intensity": null, "raman_active": true, "kinetic_energy": "S 99%"}, {"frequency_cm-1": 231, "symmetry": "Au (∥ b)", "relative_intensity": 7, "raman_active": false, "kinetic_energy": "S 96%", "motion": "stretches Sr–S"}, {"frequency_cm-1": 251, "symmetry": "Ag", "relative_intensity": null, "raman_active": true, "kinetic_energy": "S 100%"}]}, "structure": {"cell": {"a": 7.446, "b": 12.893, "c": 7.492, "beta": 109.36}, "sites": [["Ba", "2a", 0, 0, 0], ["Ba", "4g", 0, 0.3343, 0], ["Sr", "2d", 0, 0.5, 0.5], ["Ca", "4h", 0, 0.167, 0.5], ["S", "4i", 0.2341, 0, 0.726], ["S", "8j", 0.2463, 0.3293, 0.727]], "relaxed_in": "r²SCAN+rVV10", "starting_structure": "a calculated one from the Alexandria database"}, "ground_state": {"method": "r²SCAN+rVV10", "program": "dft", "energy_above_hull_meV_per_atom": 43, "magnetic_order": "none"}, "notes_on_the_results": {"notes": ["The second strongest line, at 187 cm⁻¹, is 90% as strong as the strongest, so a small error could make them change places.", "The Born charges, as means over directions and each element's atoms, are 2.59 for Ba, 2.38 for Sr, 2.35 for Ca and −2.48 for S."]}, "run_times": {"this_property": ["r²SCAN+rVV10 finite-difference Γ-point phonons with their ground state (12 atoms, 60 k-points): 83 s on 16 vCPUs (AMD EPYC).", "r²SCAN DFPT permittivity and Born charges with their ground state (12 atoms, 60 k-points, further k-points of its own for the field's response): 30 s on 16 vCPUs (Intel Xeon).", "Together these used 30 vCPU-minutes."]}}